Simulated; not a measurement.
{"formula": "SrMoON2", "space_group": "Pmc2_1", "property": "refractive index and optical absorption", "method": {"name": "r²SCAN by independent particles, moved to HSE06's gap, without excitons, local fields, phonons or spin–orbit coupling", "program": "dft", "known_error": "In our tests on 54 crystals with direct gaps over 1.2 eV, it missed the refractive index measured below the gap by 3% on average, while Abbe numbers were about a quarter too high, and absorption near the edge was often only half the measured."}, "notes": ["The onsets share the error of HSE06's gap. In our tests on 150 semiconductors to which it gave 1 to 4 eV, HSE06 missed the measured gap by 0.3 eV on average, and was up to about 1 eV too narrow in ionic ones."], "caution": "Some of these results are doubtful; see the notes after them.", "values": {"refractive_index_at_long_wavelengths": 2.9, "electronic_permittivity": 8.4, "refractive_index_at_589_nm": 3.51, "refractive_index_at_589_nm_by_polarisation": {"along a": 4.7, "along b": 2.84, "along c": 2.64}, "birefringence_at_long_wavelengths": 0.778, "birefringence_at_589_nm": 2.061, "abbe_number": null, "onset_of_direct_absorption_at_1_per_μm_eV": 1.77, "onset_above_band_gap_eV": 0.37, "onset_of_direct_absorption_at_10_per_μm_eV": 2.23, "direct_absorption_at_589_nm_per_μm": 4.2, "efficiency_of_an_ideal_solar_cell_0.5_μm_thick_by_direct_absorption_percent": 20.2}, "structure": {"cell": {"a": 3.722, "b": 6.117, "c": 5.998}, "sites": [["Sr", "2a", 0, 0.1788, 0], ["Mo", "2b", 0.5, 0.3084, 0.5], ["O", "2b", 0.5, 0.0732, 0.7069], ["N", "2a", 0, 0.2495, 0.4242], ["N", "2b", 0.5, 0.4573, 0.1677]], "relaxed_in": "r²SCAN", "starting_structure": "a calculated one from the Open Quantum Materials Database"}, "ground_state": {"method": "r²SCAN", "program": "dft", "energy_above_hull_meV_per_atom": 29, "magnetic_order": "none"}, "notes_on_the_results": {"notes": ["Every transition is moved up by 0.59 eV, which makes the least direct gap 1.77 eV, as in HSE06. The band gap in HSE06 is 1.41 eV, and without phonons nothing is absorbed between the two.", "The transition across r²SCAN's least direct gap, at Γ, is weak: its Kane energy 2|p|²/m is 0.40 eV, as a mean over polarisations (0.00 along a, 0.00 along b and 1.2 along c). The first transition at that point whose mean Kane energy is 1 eV or more lies 0.42 eV higher.", "Some polarisation reaches 1 per μm at 1.77 eV, and at 2.44 eV all of them do, a spread of 0.67 eV. By axis, it is first reached at 1.93 eV along a, 2.44 eV along b and 1.77 eV along c.", "Up to 9 eV, the mean ε₂, smoothed by 0.1 eV, has peaks of 11 at 3.0 eV, 7.1 at 3.8 eV and 8.1 at 4.6 eV.", "Light of 589 nm lies above the direct gap, so the index there is the real part of a complex one, which we haven't tested and which can change fast with the wavelength. The mean index rises by 0.1935 from 656 to 486 nm, for an Abbe number of 13.0, which doesn't count, since the crystal absorbs at or near those wavelengths.", "Sunlight (AM1.5G) offers 32.6 mA/cm² above the band gap of 1.41 eV, of which a film 500 nm thick on a mirror, with no reflection at its front, absorbs 20.0 by direct transitions. With only the radiative loss of a perfect absorber with that gap, a film's efficiency would be 20.2%. With so indirect a gap a real film also absorbs with a phonon's help, as silicon does, and could be far more efficient.", "The remaining notes are on the crystal's structure and ground state.", "At its size, the gap in r²SCAN is typically 20 to 40% too narrow, by our tests, and can be under half the real one."]}, "run_times": {"this_property": ["HSE06 single point with band energies (10 atoms, 128 k-points, bands at 3 k-points): 42 s on 16 vCPUs (Intel Xeon).", "r²SCAN single point with independent-particle optics (10 atoms, 224 k-points, 112-point k-mesh for the optics, 91 bands, k·p interpolation between the k-points): 87 s on 4 vCPUs (Intel Xeon).", "r²SCAN single point with independent-particle optics (10 atoms, 224 k-points, 1 k-point for the optics, 34 empty bands): 47 s on 4 vCPUs (Intel Xeon).", "Together these used 20 vCPU-minutes."]}}